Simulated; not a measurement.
{"material": "amorphous SiO₂/largely crystalline HfO₂ with an oxide layer of 75% Sc and 25% Al", "family": "dipole layers between amorphous silica and largely crystalline hafnia", "design": {"dopant": "Sc", "codopant": "Al", "share": 25}, "added_cations_1e14_per_cm2": {"Al": 1.81, "Sc": 5.44}, "method": "Learned potentials made this structure. NEP89 quenched the two films, and PET-MAD relaxed them, and then, with every mass set to 25 u, melted the middle of the stack at 5000 K, held it at 3200 K for 4.5 ps, cooled it to 1400 K in 9 ps and then to 100 K, and relaxed it. r²SCAN at 500 eV (PAW, Γ point, dipole correction) then relaxed it for up to 12 steps, towards 0.12 eV/Å. Atoms tagged 0 stayed where the potentials put them, and those tagged 2 moved as one body. The undoped stacks' and crystalline oxides' values were calculated beforehand in the DFT code, with the same PAW files. A threshold shift is the vacuum step of a blank, which is the same stack with a layer of HfO₂, less this stack's.", "check_against_measurements": "This method missed its check: for six elements, differences between mean shifts were 0.32 V off, where 0.25 was allowed and predicting no change gives 0.44. That supports a large change's direction, and not its size. The other quantities are unchecked. Measured with Al alone, in other stacks: +40 mV for each 10¹⁴/cm² (Suarez-Segovia et al., IEEE Electron Device Letters), and +0.12 V for 0.56 nm of its oxide (Zheng et al., IEEE Transactions on Electron Devices, 2022). Measured with Sc alone, in other stacks: −0.05 V for a whole film of its oxide, with fixed charge taken out (Adachi et al., ECS Transactions 11(4), 157, 2007).", "limits": "There is no silicon channel, gate metal or fixed charge, and the layer was put at the interface by hand. The potentials have no explicit long-range electrostatics. PET-MAD's energies favour large dipoles more than r²SCAN's do, so it probably exaggerates differences between layers. The slab's free faces can set its gap. The melt's height is fixed by an assumed volume for each oxide, which the added thickness mostly repeats.", "note": "This is one small glass. Its step scatters from glass to glass by 0.6 to 1.2 V, depending on the layer, so only the mean of many is a prediction. A state's shares are as the DFT code divides it among the atoms, and another division would give other shares.", "zero_of_the_shifts": "The blank only adds HfO₂ to HfO₂, which should shift nothing, yet its vacuum step lies 0.26 ± 0.05 V from that of the stack with no layer, for an unknown cause. So the zero of these shifts is unsure by about that much, and those from the blank were mostly more negative than the measured ones. This layer's mean shift is negative from the blank and positive from the stack with no layer, so the calculation doesn't show which way it moves a threshold.", "threshold_shift_of_all_cells_V": {"mean": -0.063, "standard_error": 0.067, "cells": 127, "mean_from_the_stack_with_no_layer": 0.198}, "r2SCAN": {"vacuum_step_hafnia_less_silica_eV": -1.81, "slab_gap_eV": 3.792, "highest_filled_state_shares": {"O": 0.94, "Si": 0.0, "Hf": 0.04, "Sc": 0.02, "Al": 0.0}, "lowest_empty_state_shares": {"O": 0.4, "Si": 0.0, "Hf": 0.6, "Sc": 0.0, "Al": 0.0}, "threshold_shift_V": 1.263, "largest_force_left_eV_per_angstrom": 0.104, "dopants": {"Al": {"effective_coordination_number": 3.43, "oxygen_bond_angstrom": 1.733, "share_of_its_oxygens_on_Si": 0.67, "share_of_its_oxygens_on_Hf": 0.0}, "Sc": {"effective_coordination_number": 4.63, "oxygen_bond_angstrom": 2.062, "share_of_its_oxygens_on_Si": 0.65, "share_of_its_oxygens_on_Hf": 0.43}}, "Si_O_Si_bridges": 35, "oxygens_on_one_Si": 27, "O_O_bonds": 0}, "structure_from_the_learned_potentials": {"cell_angstrom": [10.5, 10.5, 29.0], "elements": "O O Si Si O O O O O Si O O O Si Si Si O O Si O Si O O Si O Si O Si O O O O O O O Si Si O Si O Si Si Si O O O Si Si O Si O O O O Si O O Si O O O O O O Si O O O O O Si O Hf O O O O Hf Hf Hf O O O O O Hf O Hf O Hf O O O O Hf Hf O O Hf O O O Hf Hf Hf O O O O Hf O O Hf O O Hf Hf O O O O O O O O Hf O Hf O O O O Hf O O O Hf Hf O Hf O O Hf O Sc O O O O O Sc O O O O Al Sc Sc O Al Sc Sc O O", "tags": "01011100010100111110101100111011011000000010000101000001101110110101001122121222111121212111222212121112122211222112112212211112111212212221121211111111111111111111", "positions_angstrom": [[4.548, 9.423, 6.41], [9.74, 3.596, 9.476], [1.286, 8.733, 9.019], [0.552, 0.9, 10.022], [1.691, 6.832, 12.471], [7.619, 1.573, 15.349], [8.358, 1.677, 8.58], [8.595, 7.397, 7.874], [8.01, 4.345, 7.686], [4.617, 5.521, 10.171], [7.079, 8.586, 5.921], [9.553, 0.626, 10.538], [4.397, 6.359, 8.797], [4.321, 5.8, 7.301], [4.706, 8.215, 16.295], [2.148, 3.692, 14.533], [6.748, 6.061, 13.426], [4.67, 7.844, 12.852], [6.084, 7.163, 12.373], [0.946, 1.65, 8.563], [9.319, 7.333, 9.33], [2.76, 8.645, 8.332], [5.972, 1.483, 9.87], [7.831, 9.967, 18.938], [8.089, 6.135, 5.694], [7.242, 4.876, 6.341], [4.479, 9.255, 15.075], [4.556, 2.453, 9.773], [4.053, 9.098, 17.59], [6.336, 0.711, 5.438], [1.092, 7.17, 15.654], [3.228, 5.415, 10.938], [6.229, 2.314, 7.478], [6.273, 7.779, 16.194], [2.433, 9.392, 13.401], [0.662, 1.818, 6.952], [0.393, 9.435, 6.345], [3.767, 2.085, 8.412], [6.037, 2.273, 5.88], [2.039, 2.406, 6.376], [8.977, 3.139, 8.149], [6.831, 1.205, 8.478], [8.355, 0.678, 14.195], [0.237, 0.528, 6.046], [6.647, 10.227, 7.857], [4.456, 2.57, 5.739], [3.451, 2.866, 6.995], [4.048, 9.197, 13.534], [1.895, 8.942, 5.903], [2.14, 5.342, 12.124], [9.952, 2.892, 6.867], [6.951, 3.549, 5.369], [3.434, 4.455, 7.277], [9.718, 8.455, 5.751], [8.378, 7.651, 6.286], [3.919, 1.982, 11.162], [1.152, 1.733, 11.302], [3.227, 8.516, 6.758], [8.757, 8.646, 10.033], [7.205, 8.315, 12.4], [2.064, 2.229, 13.76], [3.613, 6.975, 6.43], [5.073, 3.992, 9.796], [5.769, 6.262, 11.046], [6.135, 9.835, 6.36], [8.97, 6.095, 10.265], [0.512, 7.299, 9.196], [7.528, 0.642, 12.738], [0.296, 9.447, 7.958], [5.799, 5.492, 6.735], [7.834, 1.497, 16.946], [1.398, 9.929, 10.146], [1.517, 0.13, 22.102], [5.351, 8.884, 21.622], [0.955, 7.144, 19.926], [0.148, 0.134, 23.574], [3.781, 6.914, 16.305], [9.354, 1.88, 23.202], [1.516, 7.13, 22.1], [9.354, 8.878, 23.204], [2.799, 3.666, 15.989], [8.841, 4.037, 12.259], [4.082, 0.041, 19.774], [6.395, 5.439, 17.95], [5.397, 7.133, 23.58], [7.515, 7.198, 17.859], [8.208, 0.13, 23.63], [5.189, 5.41, 19.549], [2.628, 1.88, 21.818], [0.138, 5.273, 19.52], [4.034, 3.77, 19.222], [1.378, 9.031, 17.939], [0.149, 7.133, 23.575], [8.208, 3.63, 23.629], [4.101, 8.879, 23.206], [6.765, 7.13, 22.107], [6.126, 3.243, 12.829], [0.101, 5.386, 21.617], [2.697, 0.13, 18.33], [7.876, 1.88, 21.818], [6.398, 7.071, 20.045], [8.913, 5.873, 18.739], [7.977, 4.043, 18.164], [1.516, 3.63, 22.101], [4.914, 8.632, 19.574], [8.208, 7.129, 23.631], [5.397, 0.132, 23.579], [7.877, 5.381, 21.817], [3.88, 1.718, 17.868], [5.318, 1.941, 19.361], [7.879, 8.879, 21.818], [5.397, 3.632, 23.581], [4.1, 5.38, 23.207], [8.783, 7.236, 16.371], [1.348, 3.544, 19.884], [4.101, 1.879, 23.207], [8.732, 9.673, 11.663], [6.758, 0.359, 19.915], [0.102, 8.884, 21.618], [5.35, 5.385, 21.623], [3.868, 6.938, 19.252], [0.148, 3.631, 23.573], [2.956, 3.631, 23.629], [7.934, 10.474, 17.384], [9.117, 2.222, 17.651], [10.362, 1.915, 19.404], [8.745, 8.512, 18.986], [6.766, 0.129, 22.107], [6.504, 8.939, 18.476], [1.341, 5.234, 17.841], [6.492, 3.636, 19.967], [2.956, 0.13, 23.629], [0.79, 7.931, 13.752], [0.101, 1.885, 21.616], [2.63, 8.88, 21.814], [1.332, 0.156, 19.969], [9.353, 5.38, 23.203], [6.765, 3.63, 22.107], [5.35, 1.885, 21.623], [2.511, 3.391, 17.935], [1.326, 1.734, 17.949], [2.955, 7.13, 23.628], [0.129, 8.98, 19.515], [2.628, 5.38, 21.816], [10.033, 5.707, 15.641], [10.299, 9.154, 12.585], [8.455, 9.636, 14.605], [0.558, 4.118, 14.551], [8.611, 4.513, 16.388], [4.534, 0.093, 12.837], [2.168, 7.132, 17.341], [9.337, 3.625, 19.684], [0.824, 4.513, 11.632], [6.623, 2.304, 17.733], [9.744, 1.377, 13.825], [9.734, 4.674, 10.813], [5.818, 1.513, 12.154], [7.906, 7.768, 14.655], [9.582, 6.788, 13.976], [7.28, 4.472, 12.885], [0.069, 2.843, 12.924], [2.575, 0.886, 12.411], [2.857, 4.666, 13.426], [9.271, 0.2, 19.591]]}, "structure_after_r2SCAN": {"cell_angstrom": [10.5, 10.5, 29.0], "elements": "O O Si Si O O O O O Si O O O Si Si Si O O Si O Si O O Si O Si O Si O O O O O O O Si Si O Si O Si Si Si O O O Si Si O Si O O O O Si O O Si O O O O O O Si O O O O O Si O Hf O O O O Hf Hf Hf O O O O O Hf O Hf O Hf O O O O Hf Hf O O Hf O O O Hf Hf Hf O O O O Hf O O Hf O O Hf Hf O O O O O O O O Hf O Hf O O O O Hf O O O Hf Hf O Hf O O Hf O Sc O O O O O Sc O O O O Al Sc Sc O Al Sc Sc O O", "tags": "01011100010100111110101100111011011000000010000101000001101110110101001122121222111121212111222212121112122211222112112212211112111212212221121211111111111111111111", "positions_angstrom": [[4.548, 9.423, 6.41], [9.742, 3.592, 9.476], [1.286, 8.733, 9.019], [0.571, 0.901, 10.006], [1.858, 6.81, 12.372], [7.788, 1.513, 15.264], [8.358, 1.677, 8.58], [8.595, 7.397, 7.874], [8.01, 4.345, 7.686], [4.694, 5.481, 10.125], [7.079, 8.586, 5.921], [9.583, 0.629, 10.535], [4.397, 6.359, 8.797], [4.321, 5.8, 7.301], [4.951, 8.208, 16.138], [2.321, 3.605, 14.441], [6.862, 6.023, 13.385], [4.772, 7.785, 12.79], [6.183, 7.105, 12.321], [0.946, 1.65, 8.563], [9.324, 7.329, 9.326], [2.76, 8.645, 8.332], [5.976, 1.464, 9.862], [8.134, 9.899, 18.811], [8.089, 6.135, 5.694], [7.242, 4.876, 6.341], [4.77, 9.291, 14.942], [4.582, 2.462, 9.753], [4.364, 9.066, 17.464], [6.336, 0.711, 5.438], [1.261, 7.1, 15.535], [3.298, 5.296, 10.856], [6.229, 2.314, 7.478], [6.501, 7.724, 16.087], [2.571, 9.337, 13.42], [0.662, 1.818, 6.952], [0.393, 9.435, 6.345], [3.767, 2.085, 8.412], [6.037, 2.273, 5.88], [2.039, 2.406, 6.376], [8.977, 3.139, 8.149], [6.831, 1.205, 8.478], [8.471, 0.637, 14.078], [0.237, 0.528, 6.046], [6.647, 10.227, 7.857], [4.456, 2.57, 5.739], [3.451, 2.866, 6.995], [4.194, 9.162, 13.444], [1.895, 8.942, 5.903], [2.234, 5.293, 12.05], [9.952, 2.892, 6.867], [6.951, 3.549, 5.369], [3.434, 4.455, 7.277], [9.718, 8.455, 5.751], [8.378, 7.651, 6.286], [3.954, 2.027, 11.154], [1.207, 1.732, 11.266], [3.227, 8.516, 6.758], [8.782, 8.66, 10.013], [7.308, 8.253, 12.354], [2.21, 2.145, 13.686], [3.613, 6.975, 6.43], [5.179, 3.971, 9.726], [5.848, 6.212, 11.001], [6.135, 9.835, 6.36], [8.985, 6.093, 10.27], [0.512, 7.299, 9.196], [7.574, 0.619, 12.677], [0.296, 9.447, 7.958], [5.799, 5.492, 6.735], [8.096, 1.429, 16.84], [1.435, 9.94, 10.132], [1.815, 0.073, 21.967], [5.65, 8.827, 21.488], [1.244, 7.082, 19.791], [0.447, 0.077, 23.44], [3.983, 6.939, 16.074], [9.652, 1.822, 23.067], [1.814, 7.073, 21.966], [9.652, 8.821, 23.07], [3.047, 3.582, 15.862], [8.933, 4.009, 12.263], [4.367, -0.013, 19.648], [6.674, 5.379, 17.83], [5.695, 7.076, 23.446], [7.793, 7.131, 17.725], [8.507, 0.072, 23.496], [5.474, 5.36, 19.42], [2.927, 1.823, 21.683], [0.437, 5.214, 19.382], [4.332, 3.717, 19.081], [1.667, 8.965, 17.804], [0.448, 7.076, 23.44], [8.507, 3.573, 23.494], [4.399, 8.821, 23.071], [7.064, 7.073, 21.972], [6.212, 3.216, 12.831], [0.4, 5.329, 21.483], [2.982, 0.068, 18.197], [8.175, 1.823, 21.684], [6.7, 7.013, 19.911], [9.224, 5.811, 18.571], [8.254, 3.989, 18.046], [1.815, 3.573, 21.966], [5.22, 8.589, 19.436], [8.506, 7.072, 23.497], [5.695, 0.075, 23.445], [8.176, 5.324, 21.683], [4.157, 1.66, 17.753], [5.592, 1.892, 19.232], [8.178, 8.822, 21.684], [5.696, 3.575, 23.446], [4.399, 5.322, 23.072], [9.015, 7.208, 16.227], [1.646, 3.481, 19.753], [4.4, 1.822, 23.073], [8.831, 9.643, 11.663], [7.059, 0.289, 19.788], [0.4, 8.827, 21.484], [5.649, 5.328, 21.489], [4.183, 6.891, 19.097], [0.447, 3.574, 23.438], [3.254, 3.574, 23.494], [8.246, 10.406, 17.256], [9.382, 2.164, 17.525], [10.653, 1.854, 19.268], [9.045, 8.446, 18.86], [7.064, 0.072, 21.973], [6.804, 8.887, 18.341], [1.63, 5.159, 17.712], [6.788, 3.583, 19.842], [3.255, 0.072, 23.495], [0.945, 7.897, 13.641], [0.4, 1.828, 21.481], [2.928, 8.823, 21.68], [1.625, 0.091, 19.837], [9.651, 5.323, 23.068], [7.063, 3.573, 21.972], [5.648, 1.828, 21.488], [2.792, 3.32, 17.809], [1.605, 1.671, 17.816], [3.254, 7.073, 23.493], [0.425, 8.917, 19.378], [2.927, 5.323, 21.682], [10.223, 5.647, 15.501], [10.469, 9.091, 12.444], [8.622, 9.575, 14.407], [0.733, 4.026, 14.509], [8.796, 4.447, 16.241], [4.612, 0.013, 12.643], [2.395, 7.065, 17.161], [9.639, 3.568, 19.551], [0.881, 4.514, 11.59], [6.89, 2.219, 17.639], [9.859, 1.309, 13.68], [9.775, 4.677, 10.802], [5.876, 1.512, 12.105], [8.068, 7.694, 14.517], [9.749, 6.713, 13.842], [7.378, 4.42, 12.897], [0.185, 2.817, 12.848], [2.648, 0.813, 12.298], [2.966, 4.614, 13.336], [9.572, 0.139, 19.458]]}, "run_times": ["melt and quench of 2 cells with the learned potential PET-MAD, 64 runs (164 atoms): 2,057 to 5,938 s each on 4 vCPUs (AMD EPYC, Intel Xeon).", "r²SCAN relaxation, 128 runs (164 atoms): 103 to 852 s each on 16 vCPUs (AMD EPYC, Intel Xeon).", "HSE06 single point, 4 runs (164 atoms): 403 to 654 s each on 16 vCPUs (AMD EPYC)."]}